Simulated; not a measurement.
{"formula": "LaCo2Cu", "space_group": "R-3m", "property": "Bader charges", "method": {"name": "r²SCAN, with Bader's analysis of the density", "program": "our DFT code", "known_error": "In our tests on over 100 crystals, our DFT code's and VASP's mean charges of an element differed by 0.01 e in the median, and by about 0.3 e at most, in perchlorates, where our DFT code's match a calculation with all the electrons."}, "notes": ["A Bader charge is not an oxidation state: in a salt it's usually smaller, and in an alloy it also counts how the atoms share the space.", "Our own script averages the atoms' charges, and gives any maximum of the density on a bond between two like atoms of a non-metal or metalloid to those atoms.", "Electrons between the atoms, as in an electride, count as an atom's unless the density has a maximum there.", "The remaining notes are on the crystal's structure and ground state.", "r²SCAN puts the magnetic metals Cr, Fe and Co too low in energy beside many of their compounds, so one that has been made can seem unstable, most of all where that element is among its competing phases.", "r²SCAN can give a metal moments that are too large, or that the real one lacks, and can choose the wrong order."], "values": {"mean_charges_e": {"La": 1.33, "Co": -0.43, "Cu": -0.47}, "mean_basin_volumes_Å3": {"La": 24.4, "Co": 16.0, "Cu": 16.8}}, "structure": {"cell": {"a": 4.144, "c": 14.759}, "sites": [["La", "3a", 0, 0, 0], ["Co", "6c", 0, 0, 0.1808], ["Cu", "3b", 0, 0, 0.5]], "relaxed_in": "r²SCAN", "starting_structure": "a calculated one from the Alexandria database"}, "ground_state": {"method": "r²SCAN", "program": "our DFT code", "energy_above_hull_meV_per_atom": 121, "magnetic_order": "antiferromagnetic"}, "run_times": {"this_property": ["Our DFT code, r²SCAN single point with Bader charges (8 atoms, 2,000 k-points, spin-polarised): 78 s on 16 vCPUs (Intel Xeon)."]}}